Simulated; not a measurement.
{"formula": "BiHgO2Br", "space_group": "P2_1/m", "property": "effective masses", "method": {"name": "r²SCAN+rVV10 without spin–orbit coupling or phonons, as the bare bands' conductivity masses, averaged over each edge's carriers at 300 K", "program": "The DFT code and BoltzTraP2 26.3.1", "known_error": "In our tests against HSE06 with spin–orbit coupling, r²SCAN's mean masses were 8% off for the electrons of 12 semiconductors and 13% off for the holes of nine, which were mostly too light."}, "notes": ["The layers lie in the bc plane.", "By the lengths of its bonds it only just counts as layered, so the mass within its layers needn't be that of separate sheets.", "A carrier's mass is the harmonic mean over directions.", "The distance to the next band is the least at one k-point, among the states within 0.1 eV of the edge.", "Spin–orbit coupling on its heavy atoms can change the masses markedly.", "Coordinates of k are in the reciprocal axes of the conventional cell.", "The remaining notes are on the crystal's structure and ground state.", "The gap in r²SCAN+rVV10 is typically 20 to 30% too narrow, by our tests."], "structure": {"cell": {"a": 6.448, "b": 4.216, "c": 7.635, "beta": 100.2}, "sites": [["Bi", "2e", 0.1775, 0.25, 0.4057], ["Hg", "2e", 0.1667, 0.25, 0.912], ["O", "2e", 0.9482, 0.25, 0.5844], ["O", "2e", 0.9879, 0.25, 0.1465], ["Br", "2e", 0.5304, 0.25, 0.8001]], "relaxed_in": "r²SCAN+rVV10", "starting_structure": "a calculated one, made by putting other elements into a structure from the Materials Project or the Crystallography Open Database and relaxing it with the learned potential PET-OMat"}, "values": {"electron_mass_mₑ": 0.76, "electron_masses_by_direction_mₑ": {"at 4° from the normal to the bc plane": 0.44, "along b": 1.1, "at 4° from c": 1.2}, "electron_mass_within_layers_mₑ": 1.2, "electron_density_of_states_mass_mₑ": 0.8, "effective_density_of_conduction_states_at_300_K_per_cm3": 1.8e+19, "conduction_bottom_at": "zone-boundary point k = (0, 0, 0.5)", "distance_to_the_next_conduction_band_eV": 1.14, "hole_mass_mₑ": 2.1, "hole_masses_by_direction_mₑ": {"along b": 1.4, "at 13° from a": 1.8, "at 13° from the normal to the ab plane": 6.0}, "hole_mass_within_layers_mₑ": 2.2, "hole_density_of_states_mass_mₑ": 2.5, "effective_density_of_valence_states_at_300_K_per_cm3": 1e+20, "valence_top_at": "zone-boundary point k = (0.5, 0, −0.5)", "distance_to_the_next_valence_band_eV": 0.36}, "ground_state": {"method": "r²SCAN+rVV10", "program": "dft", "energy_above_hull_meV_per_atom": 16, "magnetic_order": "none"}, "run_times": {"this_property": ["r²SCAN+rVV10 single point with band energies, 5 runs (10 atoms, 48 k-points): from 6 s (bands at 77 k-points) to 17 s (bands at 320 k-points) on 16 vCPUs (Intel Xeon), summing to 69 s.", "BoltzTraP2, band interpolation and Boltzmann transport (10 atoms, 3 bands, 573 irreducible k-points): 6 s on 4 vCPUs (Intel Xeon).", "Together these used 19 vCPU-minutes."]}}